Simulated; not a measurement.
{"property": "migration barrier, by several methods", "host": "SrTiO3", "host_structure": "tetragonal", "defect": "interstitial Cu", "charge": 1, "unpaired_electrons": 0, "definition": "The highest point of the lowest path that was found on which the guest can travel without end in at least one direction, counted from the defect's lowest form (a form is a relaxed local minimum), at a fixed charge and spin. As for diffusion in equilibrium, the path needn't pass through that form, though a guest that starts there has to get out of it first. The guest may take a host atom's site while that atom stays beside it (within 3.3 Å for the lowest form, unless the path has a lower one, and about 4.7 Å on the way, or 0.3 Å more in the larger cell). It leaves out the energy to form the defect, and any trapping at others. That path is r²SCAN's, for travel in all three dimensions, to within about 0.05 eV. A rough first look in r²SCAN tried the charges +2, +1 and 0, and set aside 0, for which it had no lowest form that held its carriers. This one was taken as the lowest of the rest over part of the gap. It needn't be the stable one at a given Fermi level.", "in_every_method": "The structures are r²SCAN's, in fixed supercells on the host's r²SCAN lattice, and the other methods' values are at those. A method shares the doubts of those that it builds on. There is no zero-point, thermal or spin–orbit term, and the two functionals have no added dispersion term. The values are for supercells with no spin polarisation, and a state with opposite moments on two parts of the defect can be lower. A charged cell has a uniform background, and no correction, which would nearly cancel in a barrier.", "check_against_measurements": "The only measured barriers of interstitials in oxides were of H, Li and He in TiO₂, SnO₂ and In₂O₃. The methods agreed far better with each other than with those. The search can miss a lower form or path, which no later method would mend, and a measured barrier can include trapping or be along a harder direction.", "methods": [{"method": "r²SCAN", "program": "dft", "how": "Plane-wave PAW DFT, on the host's r²SCAN lattice, with the supercell fixed and all atoms free. Forms were relaxed from many starts and joined by climbing-image elastic bands, in r²SCAN at 420 eV, in 80 sites with one mean-value k-point. The search then went on from its low forms and hops in 270 sites with one mean-value k-point. In all it took 115 relaxations and 78 bands in r²SCAN. r²SCAN's barrier is from single points on the deciding structures, at 520 eV with 2×2×2 k-points. Those runs were made earlier, and aren't among the times below.", "known_error": "It missed 5 measured barriers in oxides by 0.42 eV on average (at worst 1.16 too low).", "barrier_eV": 1.15}, {"method": "HSE06", "program": "dft", "how": "r²SCAN's value, plus the change from r²SCAN to HSE06 in self-consistent single points, in 80 sites at 520 eV with one mean-value k-point.", "known_error": "It missed 5 measured barriers in oxides by 0.44 eV on average (at worst 1.17 too low).", "barrier_eV": 1.17}, {"method": "RPA+ on r²SCAN's orbitals", "program": "dft", "how": "r²SCAN's value, plus the change from r²SCAN to exact exchange with random-phase correlation and a local short-range correction, evaluated once on r²SCAN's orbitals. That is for the whole cell of 80 sites at 500 eV, without the cores' correlation, at the one k-point (½, ½, 0).", "known_error": "It missed 5 measured barriers in oxides by 0.47 eV on average (at worst 1.16 too low). Another k-point moved its change by up to 0.24 eV in a test with a small gap, and by 0.03 or less in four others.", "barrier_eV": 1.18, "each_run_with_its_scf": ["16.6 minutes on 32 vCPUs, with 21 GiB", "17.1 minutes on 32 vCPUs, with 21 GiB"]}, {"method": "RPA+ on HSE06's orbitals", "program": "dft", "how": "HSE06's value, plus the change from HSE06 to exact exchange with random-phase correlation and a local short-range correction, evaluated once on HSE06's orbitals. That is for the whole cell of 80 sites at 500 eV, without the cores' correlation, at the one k-point (½, ½, 0).", "known_error": "It missed 5 measured barriers in oxides by 0.47 eV on average (at worst 1.16 too low). Other k-points moved its change by up to 0.05 eV in five hops in Si and Ge.", "barrier_eV": 1.19, "each_run_with_its_scf": ["21.8 minutes on 32 vCPUs, with 29 GiB", "25.9 minutes on 32 vCPUs, with 29 GiB"]}, {"method": "CCSD(T) embedded in RPA+", "program": "dft", "how": "The value in RPA+ on HSE06's orbitals, plus the change when coupled cluster with singles, doubles and perturbative triples replaces it for 50 electrons on and around 1 Cu and 4 O, in the same cell and at the same k-point. It keeps about 8 to 11 virtual natural orbitals for each occupied one, with an MP2 correction for more. The rest of the crystal stays in RPA+.", "known_error": "It missed 5 measured barriers in oxides by 0.46 eV on average (at worst 1.13 too low). A larger region or more virtual orbitals moved it by up to 0.03 eV in five simple closed-shell hops.", "barrier_eV": 1.19, "each_run_with_its_scf_and_rpa": ["45.5 minutes on 32 vCPUs, with 29 GiB", "48.4 minutes on 32 vCPUs, with 29 GiB"]}], "warnings_in_those_runs": {"correlation_precision": "With these settings, the correlated method runs partly below double precision."}, "structures": {"about": "r²SCAN's places in the smaller cell, in Å, of the atoms near the change, at the minimum and then at the saddle, where like atoms are paired by nearness. The saddle needn't lie beside the minimum, so the arrows needn't show a single hop, and an atom's periodic image may be nearer to the guest than the place that is shown. A star marks CCSD(T)'s region.", "unit_cell_ang": [[5.518, 0.0, 0.0], [0.0, 5.518, 0.0], [0.0, 0.0, 7.827]], "supercell_ang": [[-11.036, 0.0, 0.0], [0.0, 11.036, 0.0], [5.518, -5.518, -7.827]], "atoms": ["Cu* 0.00 0.00 0.00 → -0.43 0.53 0.87", "O* -1.35 1.36 -0.01 → -1.45 1.39 -0.37", "O* -0.98 -1.61 0.10 → -0.89 -1.48 0.10", "O* 1.61 0.98 0.08 → 1.50 0.91 0.07", "O* 0.27 2.39 2.02 → 0.13 2.28 1.97", "O -2.40 -0.25 2.02 → -2.28 -0.13 1.98", "Sr 0.42 -0.40 2.43 → 0.71 -0.75 2.36", "Ti 0.32 2.51 -0.03 → 0.35 2.59 -0.11", "Ti -2.50 -0.31 -0.03 → -2.54 -0.32 -0.11", "Sr 0.41 -0.40 -2.43 → 0.33 -0.32 -2.02", "O 1.86 -1.86 0.13 → 1.84 -1.84 0.19", "Sr -2.42 2.43 1.99 → -2.48 2.49 1.94", "O -2.44 -0.37 -1.90 → -2.57 -0.53 -1.94", "Ti 0.39 -3.09 -0.03 → 0.35 -3.05 -0.01", "O 0.37 2.46 -1.91 → 0.50 2.58 -1.94", "Ti 3.11 -0.36 -0.03 → 3.06 -0.33 -0.01"]}, "run_times": ["r²SCAN single point, in the DFT code, 2 runs (81 atoms): 10 to 13 s each on 16 vCPUs (AMD EPYC).", "HSE06 single point, in the DFT code, 2 runs (81 atoms): 59 s each on 16 vCPUs (AMD EPYC).", "RPA+ single point on r²SCAN's orbitals, in the DFT code, 2 runs (81 atoms): 1,001 to 1,028 s each on 32 vCPUs (AMD EPYC).", "RPA+ single point on HSE06's orbitals, in the DFT code, 2 runs (81 atoms): 1,311 to 1,555 s each on 32 vCPUs (AMD EPYC).", "CCSD(T) within RPA+ single point on HSE06's orbitals, in the DFT code, 2 runs (81 atoms): 2,730 to 2,908 s each on 32 vCPUs (AMD EPYC)."]}